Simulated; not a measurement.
{"formula": "MoF3", "space_group": "R-3c", "property": "refractive index and optical absorption", "method": {"name": "r²SCAN+U by independent particles, moved to HSE06's gap, without excitons, local fields, phonons or spin–orbit coupling", "program": "dft", "known_error": "We have no test on magnets, and in our tests on 54 other crystals with direct gaps over 1.2 eV, it missed the refractive index measured below the gap by 3% on average."}, "notes": ["In a magnet one shift for all transitions is crude, and those within an ion's own shell, which colour many such crystals, are missing.", "The onsets share the error of HSE06's gap. In our one test on a magnet of a 4d or 5d metal HSE06's gap was about 2 eV wider than the measured one, and in 44 magnetic insulators of 3d metals it missed by 0.7 eV on average.", "Coordinates of k are in the reciprocal axes of the conventional cell.", "The remaining notes are on the crystal's structure and ground state.", "The gap in r²SCAN+U may be too narrow, but a U on Mo or W can also open a gap in a crystal that is really a metal.", "r²SCAN+U can choose the wrong magnetic order, or give one to a crystal that really has none."], "values": {"refractive_index_at_long_wavelengths": 1.64, "electronic_permittivity": 2.7, "refractive_index_at_589_nm": 1.67, "refractive_index_at_589_nm_by_polarisation": {"across c": 1.66, "along c": 1.68}, "birefringence_at_long_wavelengths": 0.021, "birefringence_at_589_nm": 0.024, "abbe_number": 37, "onset_of_direct_absorption_at_1_per_μm_eV": 4.23, "onset_above_band_gap_eV": 0.21, "onset_of_direct_absorption_at_10_per_μm_eV": 4.87, "direct_absorption_at_589_nm_per_μm": 0, "efficiency_of_an_ideal_solar_cell_0.5_μm_thick_by_direct_absorption_percent": 0.0}, "structure": {"cell": {"a": 5.188, "c": 14.615}, "sites": [["Mo", "6b", 0, 0, 0], ["F", "18e", 0.3594, 0, 0.25]], "relaxed_in": "r²SCAN+U (U = 2.7 eV on Mo)", "starting_structure": "a measured one from the Crystallography Open Database"}, "ground_state": {"method": "r²SCAN+U", "program": "dft", "energy_above_hull_meV_per_atom": 0, "magnetic_order": "antiferromagnetic"}, "notes_on_the_results": {"notes": ["Every transition is moved down by 0.32 eV, which makes the least direct gap 4.11 eV, as in HSE06. The band gap in HSE06 is 4.03 eV, and without phonons nothing is absorbed between the two.", "The transition across r²SCAN+U's least direct gap, at a point near k = (0, 0.37, 0.75), is forbidden or nearly so: its Kane energy 2|p|²/m is under 0.01 eV. No transition at that point up to 3.0 eV higher has a mean Kane energy of 1 eV.", "Some polarisation reaches 1 per μm at 4.17 eV, and at 4.30 eV all of them do, a spread of 0.13 eV. By axis, it is first reached at 4.30 eV across c and 4.17 eV along c.", "Up to 11 eV, the mean ε₂, smoothed, has peaks of 1.3 at 5.0 eV, 0.66 at 6.4 eV, 4.0 at 8.8 eV and 3.7 at 10.0 eV."]}, "run_times": {"this_property": ["HSE06 single point with band energies (8 atoms, 4×4×4 k-mesh, bands at 1 k-point, spin-polarised): 26 s on 16 vCPUs (AMD EPYC).", "PBEsol+U single point (8 atoms, 25 k-points, spin-polarised): 1 s on 4 vCPUs (AMD EPYC).", "HSE06 single point (8 atoms, 4×4×4 k-mesh, spin-polarised): 14 s on 16 vCPUs (AMD EPYC).", "r²SCAN+U single point with independent-particle optics, 2 runs (8 atoms, 7×7×7 k-mesh, spin-polarised): 24 s (1 k-point for the optics, 25 empty bands) and 6.0 min (35 empty bands) on 4 vCPUs (AMD EPYC).", "Together these used 36 vCPU-minutes."]}}